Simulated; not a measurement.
{"formula": "CaYIn4", "space_group": "Pmmm", "property": "electric field gradients and quadrupole couplings", "method": {"name": "r²SCAN", "program": "dft", "known_error": "In our tests on 74 crystals, 83 quadrupole couplings of various elements lay typically 10% from the measured ones, and within 25% four times in five, though small ones can be far off."}, "notes": ["The gradients are for atoms at rest. Vzz is the tensor's principal value of largest size. A coupling is the size of eQVzz/h, for the isotope's tabulated quadrupole moment Q (Stone, IAEA, INDC(NDS)-0833, 2021). A site's number counts its element's sites in the structure's order.", "Spin–orbit coupling is left out, which can move the gradients at and beside In. In our tests it moved some heavy elements' by next to nothing, and Bi's in Bi₂Se₃ by over half."], "caution": "Some of these results are doubtful; see the notes after them.", "values": {"sites": {"Ca": {"Vzz_1e21_V_per_m2": -0.6, "asymmetry": 0.47, "isotope": "43Ca", "quadrupole_coupling_size_MHz": 0.59, "highest_NQR_line_MHz": 0.124}, "Y": {"Vzz_1e21_V_per_m2": -4.51, "asymmetry": 0.06}, "In1": {"Vzz_1e21_V_per_m2": 6.26, "asymmetry": 0.29, "Vzz_axis": "along a", "isotope": "115In", "quadrupole_coupling_size_MHz": 117, "highest_NQR_line_MHz": 19.4}, "In2": {"Vzz_1e21_V_per_m2": 5.32, "asymmetry": 0.11, "Vzz_axis": "along a", "isotope": "115In", "quadrupole_coupling_size_MHz": 99.3, "highest_NQR_line_MHz": 16.5}}}, "structure": {"cell": {"a": 3.629, "b": 4.943, "c": 8.652}, "sites": [["Ca", "1a", 0, 0, 0], ["Y", "1g", 0, 0.5, 0.5], ["In", "2s", 0.5, 0, 0.3358], ["In", "2t", 0.5, 0.5, 0.1684]], "relaxed_in": "r²SCAN", "starting_structure": "a calculated one from the Alexandria database"}, "ground_state": {"method": "r²SCAN", "program": "dft", "energy_above_hull_meV_per_atom": 78, "magnetic_order": "none"}, "notes_on_the_results": {"notes": ["By Löwdin's projections, In1's p orbital along the axis of Vzz holds 0.73 electrons, and the two across it 0.76 each on average; In2's p orbital along the axis of Vzz holds 0.73 electrons, and the two across it 0.77 each on average. These counts move charge from anions to cations, so they compare only between sites with like neighbours, and to about 0.03 electron. In our tests an imbalance of under 0.2 electron followed the gradient poorly.", "At Ca and Y, a coarser mesh of k-points may change the gradient by up to a quarter, or by 0.04 × 10²¹ V/m² where it is small.", "The remaining notes are on the crystal's structure and ground state.", "The crystal's relaxation began in space group P2/m with 6 atoms in the primitive cell, and ended within 0.03 Å of the higher symmetry of space group Pmmm."]}, "run_times": {"this_property": ["r²SCAN single point with electric field gradients, 2 runs (6 atoms): 9 s (1,170 k-points) and 20 s (2,520 k-points) on 16 vCPUs (AMD EPYC).", "r²SCAN single point (6 atoms, 540 k-points): 26 s on 4 vCPUs (AMD EPYC).", "Together these used 9.5 vCPU-minutes."]}}